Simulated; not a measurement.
{"property": "XPS core-level shifts at a defect", "host": "rock-salt MgO", "formula": "MgO", "space_group": "Fm-3m", "defect": "S on a site of O", "symbol": "S_O(0)", "charge": 0, "series": ["Core-level shifts of the host's atoms around a guest on a site of O in rock-salt MgO"], "method": "Every value is calculated by DFT, and not measured, in the plane-wave PAW program VASP 6.6.1. The cell has 160 sites, on a lattice from r²SCAN in our DFT code, with one mean-value k-point, a cutoff of 410 eV and the PAW files Mg_GW, O and S_GW. The start is the lowest state of this charge in an earlier search of many sites, shapes and spins, in r²SCAN and HSE06. Its relaxation is in the meta-GGA r²SCAN, as a closed shell. That state's bonds, charges and core levels are used to choose at most three atoms, within 5.5 Å of the defect. On that structure, r²SCAN, the screened hybrid HSE06 and the GGA PBEsol give each one's binding energy as the difference of two total energies (ΔSCF), without and with a whole core hole. Its electron leaves the cell, the valence electrons relax, and the atoms and the other core electrons are held. The hole has no spin, and there is no spin–orbit coupling. Such an energy holds a constant of the PAW file, so only its shift is given, from a reference in the same supercell. Our own code aligns each cell with the perfect one by its far atoms' core levels, and takes out the potential of a charged defect's images, as Kumagai and Oba's point charges (Phys. Rev. B 89, 195205) in the crystal's calculated static permittivity. Bader charges are from critic2, with the smooth valence density summed in the whole density's basins, so they can differ from all-electron ones. The warm-ups start from neutral atoms' density, which in a charged cell draws a harmless warning from VASP's mixer (BRMIX).", "definitions": "A positive shift is to a higher binding energy. It's that between two peaks of one sample, with one Fermi level, in the limit of few defects. A defect that moves the Fermi level also moves all the peaks together, which isn't counted. A charged defect's own potential is counted, with no screening by free carriers or by a nearby defect of the other sign. The initial-state part is from the Kohn–Sham core level in the ground state, and the screening part is the rest, which is negative where the electrons screen the hole better than at the reference. The final state is the one that an SCF with a closed shell reached, and there are no satellites, widths or intensities. Few atoms lie beside a dilute defect, so a shift doesn't show that its peak could be seen. A small v is a vacancy.", "lab_check": "This method missed its lab check, whose mark was a mean miss of 25%. On 36 shifts of a host's atom with one or two known bonds changed, r²SCAN's mean miss was 0.63 eV, or 56% of the measured shifts' mean size (59% in HSE06 and 52% in PBEsol). Of the 34 that were measured at 0.3 eV or more, it gave 33 the right sign and 1 almost no shift, but it gave the smaller shift of Si–H in silicon the wrong sign. All are lines of O, C, Si, Ge or As, so no metal's line was checked, and none was measured at a lone defect in a bulk crystal. They are of the same bond at a surface, at an interface or in a film, where its strain, screening and charge differ. Our shift was too large in 13 of the 14 where our defect was charged (mostly O–H), and too small in 15 of the 22 where it was neutral. On 6 shifts between two forms of a guest, mostly in heavily doped or implanted samples, r²SCAN's mean miss was 2.55 eV (89%), with every sign right. Most of that miss is from two shifts in SiO₂ between forms of opposite charge, which it made about 2.5 times too large.", "known_error": "In our tests in r²SCAN, a cell about twice as large moved 35 shifts at 16 charged defects by a mean 0.02 eV (1.5% of their mean size) and at most 0.08, and 12 shifts at 6 neutral ones by a mean 0.04 eV (6%) and at most 0.15, at a deep defect in silicon. A cutoff of 600 eV with harder PAW files for the light elements moved 20 shifts by a mean 0.01 eV (0.7%). Like atoms' core levels in the perfect cells differ by up to 0.04 eV, and mostly by under 0.01, so a shift of under 0.1 eV means little. Searching 47 defects again, with three times the random moves, found a state that was over 0.1 eV lower at 5 of their 154 stable charges (3%), all in oxides.", "notes": ["S's own line isn't given, as this defect is the reference for S's other forms in this crystal.", "In our test on one pair of gas molecules, the frozen core of this PAW file for Mg made the Mg 2p shift 13% larger than all-electron ΔSCF's in PySCF."], "lines": [{"line": "Mg 2p", "atom": "Mg6", "which": "the Mg whose bonds the defect changes most, or one of several such, which is on or near a site of its own, 2.3 Å from the nearest part of the defect", "neighbours_in_r²SCAN": "5 O at 1.97 to 2.15 Å and 1 S at 2.28 Å", "Bader_charge_in_r²SCAN_e": 1.65, "against": "the line of Mg in the perfect crystal", "shift_eV": {"r²SCAN": -0.13, "HSE06": -0.13, "PBEsol": -0.12}, "agreement_between_methods": "The three methods agree on the sign. They span 0.01 eV, or 8% of their mean size.", "parts_in_r²SCAN_eV": {"initial_state": 0.03, "screening": -0.16}, "alignment_and_images_included_in_r²SCAN_eV": 0.09, "reference_sites_in_r²SCAN": [{"neighbours": "6 O at 2.10 Å", "Bader_charge_e": 1.67}]}, {"line": "O 1s", "atom": "O18", "which": "of the O at and around the defect, the one with the largest initial-state shift, which is on or near a site of its own, 4.2 Å from the nearest part of the defect", "neighbours_in_r²SCAN": "6 Mg at 1.97 to 2.13 Å", "Bader_charge_in_r²SCAN_e": -1.67, "against": "the line of O in the perfect crystal", "shift_eV": {"r²SCAN": 0.17, "HSE06": 0.17, "PBEsol": 0.16}, "agreement_between_methods": "The three methods agree on the sign. They span 0.01 eV, or 6% of their mean size.", "parts_in_r²SCAN_eV": {"initial_state": 0.13, "screening": 0.04}, "alignment_and_images_included_in_r²SCAN_eV": 0.09, "reference_sites_in_r²SCAN": [{"neighbours": "6 Mg at 2.10 Å", "Bader_charge_e": -1.67}]}], "structure_in_r²SCAN": {"shape": "One S lies on a 6-fold site of O, with 6 Mg at 2.28 Å.", "largest_force_eV_per_Å": 0.02, "triplet_above_the_closed_shell_at_this_structure_and_k_point_eV": 6.06, "nearest_and_most_shifted_atoms": {"columns": "atom, x, y and z (Å from the defect's middle), Bader charge (e), and initial-state shift (eV; Mg 2p and O 1s) from its own site in the perfect crystal, or for one of the defect's own atoms from its reference", "rows": ["S1 0.000 0.000 0.000 -1.60 –", "Mg2 -2.279 0.002 0.000 +1.65 +0.03", "Mg3 0.004 0.001 -2.279 +1.65 +0.03", "Mg4 2.280 0.000 0.003 +1.65 +0.03", "Mg5 0.000 0.003 2.280 +1.65 +0.03", "Mg6 0.000 -2.280 0.002 +1.65 +0.03", "Mg7 0.004 2.281 0.000 +1.65 +0.03", "O8 2.145 0.001 2.147 -1.67 -0.06", "O9 -2.145 -2.147 0.000 -1.67 -0.06", "O10 -2.147 0.000 2.145 -1.67 -0.06", "O11 -2.145 0.001 -2.147 -1.67 -0.06", "O12 -2.146 2.147 -0.001 -1.67 -0.06", "O13 2.147 -2.146 0.001 -1.67 -0.06", "O14 2.145 2.147 0.001 -1.67 -0.06", "O15 2.148 0.001 -2.145 -1.67 -0.06", "O16 0.001 -2.146 2.146 -1.67 -0.06", "O17 0.002 -2.147 -2.147 -1.67 -0.07", "O18 0.004 0.000 -4.249 -1.67 +0.13", "O19 4.250 0.001 0.004 -1.67 +0.13", "O20 -4.250 0.000 -0.004 -1.67 +0.13", "O21 -0.003 0.001 4.251 -1.67 +0.13", "O22 0.000 -4.251 0.001 -1.67 +0.13", "O23 0.000 4.252 0.000 -1.67 +0.13"]}, "primitive_cell_Å": ["2.1019 -2.1019 0.0000", "-2.1019 0.0000 -2.1019", "2.1019 2.1019 0.0000"], "supercell_matrix": [[1, 4, 5], [-1, -2, 3], [3, -2, -1]], "nearest_image_Å": 12.6}, "run_times": ["r²SCAN relaxation in VASP, with core levels and a triplet's single point (160 atoms): 757 s on 16 vCPUs (AMD EPYC).", "r²SCAN relaxation of the perfect cell in VASP, with core levels and Bader charges (160 atoms): 262 s on 16 vCPUs (AMD EPYC).", "r²SCAN single point in VASP, and its Bader charges in critic2, 2 runs (160 atoms): 300 to 313 s each on 16 vCPUs (AMD EPYC).", "r²SCAN single points without a core hole and with each, in VASP, from a semilocal warm-up, 3 runs (160 atoms): 244 to 542 s each on 16 vCPUs (AMD EPYC).", "HSE06 single point without a core hole, in VASP, from a semilocal warm-up, 2 runs (160 atoms): 462 to 633 s each on 16 vCPUs (AMD EPYC).", "HSE06 single point with a core hole, in VASP, from a semilocal warm-up, 4 runs (160 atoms): 546 to 730 s each on 16 vCPUs (AMD EPYC).", "PBEsol single points without a core hole and with each, in VASP, from a semilocal warm-up, 3 runs (160 atoms): 115 to 170 s each on 16 vCPUs (AMD EPYC).", "PBEsol single point without a core hole, in VASP, from a semilocal warm-up (160 atoms): 59 s on 16 vCPUs (AMD EPYC)."]}